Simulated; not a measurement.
{"formula": "Ta2NbGe", "space_group": "Cmcm", "property": "electric field gradients and quadrupole couplings", "method": {"name": "r²SCAN", "program": "dft", "known_error": "In our tests on 74 crystals, 83 quadrupole couplings of various elements lay typically 10% from the measured ones, and within 25% four times in five, though small ones can be far off."}, "notes": ["The gradients are for atoms at rest. Vzz is the tensor's principal value of largest size. A coupling is the size of eQVzz/h, for the isotope's tabulated quadrupole moment Q (Stone, IAEA, INDC(NDS)-0833, 2021).", "Spin–orbit coupling is left out, which can move the gradients at and beside Ta. In our tests it moved some heavy elements' by next to nothing, and Bi's in Bi₂Se₃ by over half."], "caution": "Some of these results are doubtful; see the notes after them.", "values": {"sites": {"Ta": {"Vzz_1e21_V_per_m2": -13.9, "asymmetry": 0.39, "isotope": "181Ta", "quadrupole_coupling_size_MHz": 1063, "highest_NQR_line_MHz": 224}, "Nb": {"Vzz_1e21_V_per_m2": -4.55, "asymmetry": 0.01, "Vzz_axis": "along a", "isotope": "93Nb", "quadrupole_coupling_size_MHz": 35.2, "highest_NQR_line_MHz": 5.87}, "Ge": {"Vzz_1e21_V_per_m2": -3.28, "asymmetry": 0.92, "isotope": "73Ge", "quadrupole_coupling_size_MHz": 15.6, "highest_NQR_line_MHz": 2.4}}}, "structure": {"cell": {"a": 3.482, "b": 9.872, "c": 8.13}, "sites": [["Ta", "8f", 0, 0.1397, 0.0524], ["Nb", "4c", 0, 0.4624, 0.25], ["Ge", "4c", 0, 0.7506, 0.25]], "relaxed_in": "r²SCAN", "starting_structure": "a calculated one from the Alexandria database"}, "ground_state": {"method": "r²SCAN", "program": "dft", "energy_above_hull_meV_per_atom": 56, "magnetic_order": "none"}, "notes_on_the_results": {"notes": ["By Löwdin's projections, Nb's d orbitals hold 4.32 electrons, and dxy + dx²−y² − (dxz + dyz)/2 − dz² is −0.05, with z along the axis of Vzz. These counts move charge from anions to cations, so they compare only between sites with like neighbours, and to about 0.03 electron. A positive imbalance makes Vzz more positive, but uneven p orbitals, which aren't counted, often outweigh it.", "At Ta and Ge, a coarser mesh of k-points may change the gradient by up to a quarter, or by 0.04 × 10²¹ V/m² where it is small.", "Where the asymmetry is near 1, Vzz's sign and axis say little."]}, "run_times": {"this_property": ["r²SCAN single point with electric field gradients, 2 runs (8 atoms): 11 s (1,512 k-points) and 20 s (3,024 k-points) on 16 vCPUs (AMD EPYC).", "r²SCAN single point (8 atoms, 600 k-points): 27 s on 4 vCPUs (AMD EPYC).", "Together these used 10 vCPU-minutes."]}}